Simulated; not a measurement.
{"formula": "Ba8P3NCl4", "space_group": "R-3m", "property": "band gap", "method": {"name": "HSE06, without phonons or spin–orbit coupling, but for the values that name the coupling", "program": "dft", "known_error": "In our tests on 150 semiconductors to which it gave 1 to 4 eV, HSE06 missed the measured gap by 0.3 eV on average, and was up to about 1 eV too narrow in ionic ones."}, "notes": ["Whether the gap is direct is left open, since the calculated cell is nearly 4 copies of a smaller one, whose bands it folds together."], "structure": {"cell": {"a": 9.012, "c": 22.571}, "sites": [["Ba", "6c", 0, 0, 0.2422], ["Ba", "18h", 0.1554, 0.8446, 0.5711], ["P", "9d", 0.5, 0, 0.5], ["N", "3b", 0, 0, 0.5], ["Cl", "3a", 0, 0, 0], ["Cl", "9e", 0.5, 0, 0]], "relaxed_in": "r²SCAN+rVV10", "starting_structure": "a calculated one from the Alexandria database"}, "values": {"band_gap_eV": 1.74, "gap_type": null, "least_direct_gap_eV": null, "band_gap_with_spin_orbit_eV": 1.71}, "ground_state": {"method": "r²SCAN+rVV10", "program": "dft", "energy_above_hull_meV_per_atom": 39, "band_gap_eV": 1.18, "magnetic_order": "none"}, "notes_on_the_results": {"notes": ["The gap with spin–orbit coupling is HSE06's, less the 0.03 eV that the coupling takes from the gap in r²SCAN on this structure."]}, "run_times": {"this_property": ["HSE06 single point with band energies (16 atoms, 3×3×3 k-mesh, bands at 3 k-points): 32 s on 16 vCPUs (AMD EPYC).", "r²SCAN single point, 2 runs (16 atoms): 10 s (16 k-points) and 20 s (4×4×4 k-mesh) on 4 vCPUs (Intel Xeon).", "r²SCAN single point with band energies (16 atoms, 16 k-points, bands at 35 k-points): 8 s on 16 vCPUs (Intel Xeon).", "r²SCAN single point with band energies (16 atoms, 16 k-points, bands at 3 k-points): 17 s on 4 vCPUs (Intel Xeon).", "r²SCAN+SOC single point with band energies (16 atoms, 16 k-points, with a search for the band edges over many further k-points): 22 s on 16 vCPUs (Intel Xeon).", "Together these used 20 vCPU-minutes.", "Of these, the runs added for a study of the band edges with spin–orbit coupling (methods run: r²SCAN, r²SCAN+SOC) used 11 vCPU-minutes.", "A calculation may also rest on runs that weren't added for it."]}}